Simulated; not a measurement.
{"formula": "CoPd6Au", "space_group": "P4/mmm", "property": "Bader charges", "method": {"name": "r²SCAN, with Bader's analysis of the density", "program": "our DFT code", "known_error": "In our tests on over 100 crystals, our DFT code's and VASP's mean charges of an element differed by 0.01 e in the median, and by about 0.3 e at most, in perchlorates, where our DFT code's match a calculation with all the electrons."}, "notes": ["Sites are numbered by element in the order of the structure's list, and are given only where an element's atoms differ by 0.05 e or more.", "A Bader charge is not an oxidation state: in a salt it's usually smaller, and in an alloy it also counts how the atoms share the space.", "Our own script averages the atoms' charges, and gives any maximum of the density on a bond between two like atoms of a non-metal or metalloid to those atoms.", "Electrons between the atoms, as in an electride, count as an atom's unless the density has a maximum there.", "The values leave out spin–orbit coupling.", "The remaining notes are on the crystal's structure and ground state.", "r²SCAN puts the magnetic metals Cr, Fe and Co too low in energy beside many of their compounds, so one that has been made can seem unstable, most of all where that element is among its competing phases.", "r²SCAN can give a metal moments that are too large, or that the real one lacks, and can choose the wrong order."], "caution": "The crystal's structure or ground state is in some doubt; see the notes after the results.", "values": {"mean_charges_e": {"Co": 0.62, "Pd": -0.07, "Au": -0.18}, "charges_of_unlike_sites_e": {"Pd1": -0.12, "Pd2": 0.02, "Pd3": -0.09}, "mean_basin_volumes_Å3": {"Co": 11.0, "Pd": 15.2, "Au": 17.2}}, "structure": {"cell": {"a": 3.899, "c": 7.853}, "sites": [["Co", "1a", 0, 0, 0], ["Pd", "1c", 0.5, 0.5, 0], ["Pd", "1d", 0.5, 0.5, 0.5], ["Pd", "4i", 0, 0.5, 0.2386], ["Au", "1b", 0, 0, 0.5]], "relaxed_in": "r²SCAN", "starting_structure": "a calculated one from the Alexandria database"}, "ground_state": {"method": "r²SCAN", "program": "our DFT code", "energy_above_hull_meV_per_atom": 15, "magnetic_order": "ferromagnetic", "kind_of_order_is_decided_in_this_method": false}, "notes_on_the_results": {"notes": ["The remaining notes are on the crystal's structure and ground state.", "The magnetic order is undecided, since the lowest states are too close to rank with confidence."]}, "run_times": {"this_property": ["Our DFT code, r²SCAN single point with Bader charges (8 atoms, 784 k-points, spin-polarised): 15 s on 16 vCPUs (Intel Xeon)."]}}